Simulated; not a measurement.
{"formula": "PaUSbN2", "space_group": "I4mm", "property": "electric field gradients and quadrupole couplings", "method": {"name": "r²SCAN", "program": "dft", "known_error": "In our tests on 74 crystals, none a known magnet or with a U, 83 quadrupole couplings lay typically 10% from the measured ones, but small ones can be far off, and in four salts with nearly degenerate d orbitals Fe's Mössbauer splittings were mostly 1.6 to 3 times too large."}, "notes": ["The gradients are for atoms at rest. Vzz is the tensor's principal value of largest size. A coupling is the size of eQVzz/h, for the isotope's tabulated quadrupole moment Q (Stone, IAEA, INDC(NDS)-0833, 2021).", "Spin–orbit coupling is left out, which can move the gradients at and beside Pa, U and Sb. In our tests it moved some heavy elements' by next to nothing, and Bi's in Bi₂Se₃ by over half.", "The gradients are those of the magnetic state, whose order, uneven filling of the orbitals or slight distortion can give a site a gradient or an asymmetry that the structure's symmetry forbids. Where it makes a site's atoms differ, the largest is given. An NQR line leaves out the hyperfine field of that order, which would split it.", "The remaining notes are on the crystal's structure and ground state.", "Few compounds of Pa have been made, so a missing competing phase is likelier than usual.", "A partly filled 5f shell has several states in r²SCAN, and a calculation can end in one that is up to 0.1 eV per atom above the lowest, with another gap and another ranking of the magnetic orders. In our tests, r²SCAN's volumes for metals with moments on uranium ran from 4% too small to 7% too large. In our tests against measurement, r²SCAN bound U₂N₃ too strongly, by 0.12 to 0.15 eV per atom, though it had UN's formation energy right.", "DFT can miss strong correlation in the 5f bands of protactinium and uranium, so the real states at the Fermi level may be quite different.", "r²SCAN can give a metal moments that are too large, or that the real one lacks, and can choose the wrong order."], "caution": "Some of these results are doubtful; see the notes after them.", "structure": {"cell": {"a": 3.923, "c": 12.513}, "sites": [["Pa", "2a", 0, 0, 0], ["U", "2a", 0, 0, 0.3151], ["Sb", "2a", 0, 0, 0.6582], ["N", "4b", 0, 0.5, 0.4124]], "relaxed_in": "r²SCAN", "starting_structure": "a calculated one from the Alexandria database"}, "values": {"sites": {"Pa": {"Vzz_1e21_V_per_m2": null}, "U": {"Vzz_1e21_V_per_m2": null}, "Sb": {"Vzz_1e21_V_per_m2": -5.31, "asymmetry": 0.12, "Vzz_axis": "along c", "isotope": "121Sb", "quadrupole_coupling_size_MHz": 69.8, "highest_NQR_line_MHz": 20.9}, "N": {"Vzz_1e21_V_per_m2": -0.58, "asymmetry": 0.38, "isotope": "14N", "quadrupole_coupling_size_MHz": 0.287, "highest_NQR_line_MHz": 0.243}}}, "ground_state": {"method": "r²SCAN", "program": "dft", "energy_above_hull_meV_per_atom": 0, "magnetic_order": "ferromagnetic", "kind_of_order_is_decided_in_this_method": false}, "notes_on_the_results": {"notes": ["In 10²¹ V/m², Vzz comes out as +32.1 (asymmetry 0.02) at Pa and +27.4 (asymmetry 0.06) at U. That isn't given as a value, since the f shell may be partly filled, and this calculation can't be relied on for which of its orbitals are filled.", "By Löwdin's projections, Sb's p orbital along the axis of Vzz holds 1.22 electrons, and the two across it 1.19 each on average. These counts move charge from anions to cations, so they compare only between sites with like neighbours, and to about 0.03 electron. In our tests an imbalance of under 0.2 electron followed the gradient poorly.", "At N, a coarser mesh of k-points may change the gradient by up to a quarter, or by 0.04 × 10²¹ V/m² where it is small.", "The remaining notes are on the crystal's structure and ground state.", "The ground state's moments on uranium are the spins alone, without the orbital moments that spin–orbit coupling brings. The real moments on uranium, and their order, may be quite different, and in many such metals they vanish.", "The magnetic order is undecided, since an order that lay near or below parallel spins in rougher runs has no final run on this structure.", "A distortion to a lower symmetry strains the crystal by up to 0.3%, which is averaged out in the structure that is given.", "The ground state's bands, in r²SCAN, touch or overlap only slightly, and that functional can close a real gap.", "Spin–orbit coupling takes the ground state's density of states at the Fermi level from 0.12 to 0.29 per eV per atom."]}, "run_times": {"this_property": ["r²SCAN single point with electric field gradients, 2 runs (20 atoms, spin-polarised): 10 min (240 k-points) and 24 min (480 k-points) on 16 vCPUs (Intel Xeon).", "r²SCAN single point (20 atoms, 288 k-points, spin-polarised): 16 min on 16 vCPUs (Intel Xeon).", "Together these used 13 vCPU-hours."]}}